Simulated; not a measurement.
{"formula": "LaPdPtZn2", "space_group": "Imm2", "property": "plasma frequency and Fermi velocity", "method": {"name": "r²SCAN", "program": "The DFT code and BoltzTraP2 26.3.1", "known_error": "In our tests on 28 metals, its plasma frequencies missed the measured ones by 13% in the median and were mostly too high, most of all in the magnets Fe and FeSn, at 1.7 and 2.6 times the measured."}, "notes": ["BoltzTraP2 interpolated the bands from 941 irreducible k-points. The sums over the Fermi surface are at 300 K, without spin–orbit coupling. The plasma frequency is Drude's, unscreened. All electrons are taken to have one mean free path λ, which isn't calculated. Correlations that make electrons heavier are left out."], "structure": {"cell": {"a": 3.93, "b": 4.146, "c": 11.806}, "sites": [["La", "2a", 0, 0, 0], ["Pd", "2b", 0, 0.5, 0.2609], ["Pt", "2a", 0, 0, 0.4145], ["Zn", "2a", 0, 0, 0.629], ["Zn", "2b", 0, 0.5, 0.7601]], "relaxed_in": "r²SCAN", "starting_structure": "a calculated one from the Alexandria database"}, "values": {"plasma_frequency_eV": 4.23, "rms_fermi_velocity_1e5_m_per_s": 5.27, "resistivity_times_mean_free_path_1e-16_ohm_m2": 15.6, "lowest_plasma_frequency_eV": 3.72, "highest_plasma_frequency_eV": 4.58, "resistivity_times_mean_free_path_along_best_axis_1e-16_ohm_m2": 13.8, "resistivity_times_mean_free_path_along_worst_axis_1e-16_ohm_m2": 18.8}, "ground_state": {"method": "r²SCAN", "program": "dft", "energy_above_hull_meV_per_atom": 99, "magnetic_order": "none"}, "notes_on_the_results": {"notes": ["The plasma frequency is 4.58 eV along a, 4.34 along b and 3.72 along c, with a root mean square of 4.23. On their own k-mesh, these sums have 0.47 states per eV and atom at the Fermi level.", "The resistivity times λ is 13.8 × 10⁻¹⁶ Ω m² along a, 14.9 along b and 18.8 along c, with a harmonic mean of 15.6."]}, "run_times": {"this_property": ["r²SCAN single point with band energies, 4 runs (5 atoms, 480 k-points): from 22 s (bands at 143 k-points) to 74 s (bands at 363 k-points) on 4 vCPUs (Intel Xeon), summing to 3.3 min.", "r²SCAN single point with band energies (5 atoms, 480 k-points, bands at 941 k-points): 23 s on 16 vCPUs (Intel Xeon).", "BoltzTraP2, band interpolation and Boltzmann transport, 3 runs (5 atoms, 4 bands): from 7 s (143 irreducible k-points) to 9 s (941 irreducible k-points) on 4 vCPUs (Intel Xeon), summing to 24 s.", "Together these used 21 vCPU-minutes."]}}